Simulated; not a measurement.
{"formula": "Li2MgSi", "space_group": "P-43m", "property": "point defect", "of": {"defect": "Mg vacancy", "site": ["Mg", "3c", 0, 0.5, 0.5]}, "method": {"name": "r²SCAN supercell at one k-point, searched from several starting structures in PBEsol, corrected for its size, and set against HSE06's band edges", "program": "VASP 6.6.1, with our DFT code for the band edges and the permittivity, and pydefect 0.10.1 for the correction"}, "notes": ["Aligned by the mean electrostatic potential, HSE06's valence-band top lies 0.18 eV below r²SCAN's, and its conduction-band bottom 0.04 eV below r²SCAN's, whose gap is 0.36 eV with the supercell's settings. Unless it is said below, a deep level stays put while those edges move, so its depth changes by that edge's shift.", "Only the nearest neighbours are listed, so longer bonds may be left out.", "The remaining notes are on the crystal's structure and ground state.", "A real form can lie above another if it is made at high pressure or temperature. DFT can also misrank two forms, as r²SCAN puts rutile above anatase, and hcp Co above bcc."], "caution": "Some of these results are doubtful; see the notes after them.", "values": {"host_band_gap_eV": 0.49, "stable_charges": [0, -1, -2], "transition_levels": [{"charges": "0/-1", "above_valence_band_eV": 0.01, "below_conduction_band_eV": 0.49, "kind": "shallow acceptor"}, {"charges": "-1/-2", "above_valence_band_eV": 0.02, "below_conduction_band_eV": 0.47, "kind": "shallow acceptor"}], "formation_energy_with_fermi_level_at_valence_band_top_eV": {"0": 0.1, "-1": 0.11, "-2": 0.13}, "formation_energy_with_fermi_level_in_mid_gap_eV": -0.37, "growth_for_these_energies": {"favours_the_defect": "most", "chemical_potentials_from_elements_at_0_K_eV": {"Mg": -0.28}, "in_equilibrium_with": ["solid Li₇Si₃ from the Materials Project", "solid Li₁₂Si₇ from the Materials Project"]}, "opposite_growth": {"chemical_potentials_from_elements_at_0_K_eV": {"Mg": 0.0}, "in_equilibrium_with": ["elemental Mg"], "adds_to_formation_energy_eV": 0.28}}, "structure": {"cell": {"a": 6.348}, "sites": [["Li", "1a", 0, 0, 0], ["Li", "3d", 0.5, 0, 0], ["Li", "4e", 0.227, 0.227, 0.227], ["Mg", "1b", 0.5, 0.5, 0.5], ["Mg", "3c", 0, 0.5, 0.5], ["Si", "4e", 0.7526, 0.7526, 0.7526]], "relaxed_in": "r²SCAN", "starting_structure": "a calculated one from the Materials Project"}, "ground_state": {"method": "r²SCAN", "program": "our DFT code", "energy_above_hull_meV_per_atom": 7, "magnetic_order": "none"}, "notes_on_the_results": {"notes": ["Charges from +4 to −2 were calculated, in a supercell of 64 atoms whose images lie 11.0 Å apart. There, at one mean-value k-point, away from Γ, VASP relaxed 24 defect structures with PBEsol, and then, with r²SCAN, the best at each charge that the defect held. A relaxation stops, often at its first step in the second functional, once it is predicted to gain under 4 meV more in the first or 8 meV in the second, and that gain is counted. One that runs out of steps may have up to 50 meV left. The size correction (after Kumagai and Oba) uses a static permittivity of 25, from our DFT code's perturbation theory with r²SCAN. That functional gives this crystal a direct gap of only 0.46 eV, so the permittivity is a rough one, from a coarse k-mesh that avoids the points of high symmetry. Of two sites it is on the one that is lowest at a charge of −2, by 0.58 eV in PBEsol. Its other charges were started only there, and on another site its levels may differ.", "The level (0/−1) is shallow: no deeper state of its hole was found by a search that began in PBEsol, and a hydrogen-like model with a calculated band mass of 0.27 free-electron masses binds it by under 0.01 eV. The level (−1/−2) is shallow: no deeper state of its hole was found by a search that began in PBEsol, and a hydrogen-like model with a calculated band mass of 0.27 free-electron masses binds it by roughly 0.023 eV.", "At a charge of −2, one Li atom nearby moves 1.1 Å towards the site, and then has 6 Li at 2.66 to 2.89 Å, 3 Si at 2.68 to 2.74 Å and 3 Mg at 2.78 to 3.17 Å, while 3 other Li atoms move 1.1 Å towards the site.", "It didn't settle on every site, so a lower one may have been missed. At a charge of 0 or above, the vacancy's holes can bond the anions around it in many ways. So further starting structures brought those anions together, or moved one towards the empty site. The most promising new structures, if any, were also relaxed in r²SCAN, and count where it finds them clearly lower. A still lower one isn't ruled out.", "With the Fermi level at the valence-band top, the formation energy is 3.73 eV at a charge of +4, 2.94 eV at +3, 2.75 eV at +2 and 2.52 eV at +1. By these runs those charges are never stable, and in a larger cell the defect may not keep them.", "With the Fermi level less than 0.43 eV below the conduction-band bottom its energy is below zero, so it would form until it had pushed the Fermi level back.", "The remaining notes are on the crystal's structure and ground state.", "The crystal lies 7 meV per atom above another structure of this formula, one from our own calculations in space group P6_3mc.", "In r²SCAN, a gap as narrow as this crystal's is often half the real one, or less."], "on_the_method": {"known_error": "This sort of defect wasn't checked systematically, but donors' levels deeper than 0.1 eV were 0.4 eV from measured ones on average, and anion vacancies' 0.6 eV; formation energies were 0.5 eV off for Schottky and Frenkel pairs, nearly all in halides, and a like calculation of neutral oxygen vacancies was 0.8 eV off."}}, "run_times": {"this_property": ["Our DFT code, r²SCAN single point (16 atoms, 54 k-points): 8 s on 4 vCPUs (AMD EPYC).", "Our DFT code, HSE06 single point with band energies (16 atoms, 54 k-points, bands at 2 k-points): 37 s on 16 vCPUs (AMD EPYC).", "Our DFT code, r²SCAN single point with band energies (16 atoms, 5×5×5 k-mesh, bands at 4 k-points): 8 s on 4 vCPUs (AMD EPYC).", "Our DFT code, r²SCAN DFPT permittivity and Born charges with their ground state (16 atoms, 32 k-points): 2.0 min on 4 vCPUs (AMD EPYC).", "Our DFT code, r²SCAN DFPT Γ-point phonons with their ground state (16 atoms, 32 k-points): 2.8 min on 16 vCPUs (AMD EPYC).", "pydefect, finite-size charge corrections, 26 runs: 1 to 3 s each on 4 vCPUs (AMD EPYC), summing to 55 s.", "Its runs, timed or not, include those on the perfect crystal, and any on an element, but not those behind its hull of competing phases."]}}